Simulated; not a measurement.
{"formula": "Lu5Si3O", "space_group": "I4/mcm", "property": "relaxed structure and formation energy", "method": {"name": "r²SCAN", "program": "dft", "known_error": "On alloys and other crystals with few anions or none in our tests, it missed measured formation enthalpies by 0.05 eV per atom and volumes by 1.5% on average. Its competing phases and elements may have used any of our builds. Put on one zero, their energies agreed within 0.13 meV per atom in nine of ten, but about one magnetic run in fifty ended in another state."}, "notes": ["The hull is built from a list of measured and predicted phases of these elements, in the same method. Most of those were relaxed by a learned potential and then loosely by DFT, which in a few left the potential's cell as it was.", "The states at the Fermi level are averaged over about 0.1 eV.", "A label such as Lu1 counts that element's sites, in the structure's order.", "The formation energy is relative to hcp Lu (ferromagnetic in r²SCAN, unlike the real metal; the moments lower that metal by about 25 meV per Lu atom), diamond Si and O₂ molecules.", "Our list of phases has no other structure of this formula, so none was compared."], "caution": "Some of these results are doubtful; see the notes after them.", "structure": {"cell": {"a": 7.497, "c": 13.017}, "sites": [["Lu", "4c", 0, 0, 0], ["Lu", "16l", 0.1559, 0.6559, 0.1441], ["Si", "4a", 0, 0, 0.25], ["Si", "8h", 0.3602, 0.8602, 0], ["O", "4b", 0, 0.5, 0.25]], "relaxed_in": "r²SCAN", "before_relaxation": {"source": "a guess, made by putting other elements into a known structure and scaling its cell", "space_group": "I4/mcm", "cell": {"a": 7.449, "c": 13.116}, "sites": [["Lu", "4c", 0, 0, 0], ["Lu", "16l", 0.1642, 0.6642, 0.148], ["Si", "4a", 0, 0, 0.25], ["Si", "8h", 0.3827, 0.8827, 0], ["O", "4b", 0, 0.5, 0.25]]}}, "values": {"formation_energy_eV_per_atom": -1.321, "energy_above_hull_meV_per_atom": 34, "cohesive_energy_eV_per_atom": 5.6, "band_gap_eV": 0.0, "states_at_fermi_level_per_eV_per_atom": 0.49, "unenhanced_sommerfeld_coefficient_mJ_per_K2_per_mol_of_atoms": 1.15, "density_g_per_cm3": 8.85, "volume_Å3_per_atom": 20.32, "magnetic_order": "ferromagnetic", "kind_of_order_is_decided_in_this_method": true, "net_moment_μB_per_formula_unit": 0.97, "dimensions_of_bonding": 3, "is_polar": false, "nearest_neighbours_Å": {"Lu–O": 2.15, "Lu–Si": 2.87}, "neighbours": {"Lu1": "6 Si (4 at 2.90 and 2 at 3.25 Å) and 8 Lu at 3.40 Å", "Lu2": "1 O at 2.15 Å, 5 Si (1 at 2.87, 2 at 2.91 and 2 at 3.15 Å) and 6 Lu (1 at 3.31, 3 at 3.40 and 2 at 3.61 Å)", "Si1": "10 Lu (8 at 3.15 and 2 at 3.25 Å)", "Si2": "8 Lu (2 at 2.87, 2 at 2.90 and 4 at 2.91 Å) and 1 Si at 2.97 Å", "O": "4 Lu at 2.15 Å [OLu₄ tetrahedron, angles 100 to 114°]"}, "lowest_mixture_of_other_formulas": [{"formula": "Lu5Si3", "space_group": "P6_3/mcm", "share_of_atoms": 0.593, "formation_energy_eV_per_atom": -0.762, "structure_is_from": "the Materials Project"}, {"formula": "LuSi", "space_group": "Cmcm", "share_of_atoms": 0.222, "formation_energy_eV_per_atom": -0.848, "structure_is_from": "the Materials Project"}, {"formula": "Lu2O3", "space_group": "Ia-3", "share_of_atoms": 0.185, "formation_energy_eV_per_atom": -3.86, "structure_is_from": "the Materials Project"}], "energy_above_that_mixture_meV_per_atom": 34}, "notes_on_the_results": {"notes": ["DFT reaches this structure both by itself and after a learned potential has taken the relaxation's first steps. No distortion of lower symmetry was looked for, except any that an order of spins or orbitals brings, so the crystal may be unstable against one.", "DFT often gives a metal weak moments that the real one lacks, so this one's may not be real."]}, "run_times": {"relaxation_and_ground_state": ["The learned potential PET-MAD, first guess at the structure, which DFT may not use (18 atoms): 11 s on 4 vCPUs (Intel Xeon).", "r²SCAN single point, 3 runs (18 atoms): from 10 s (5×5×5 k-mesh, light settings) to 21 s (3×3×3 k-mesh, spin-polarised) on 4 vCPUs (AMD EPYC), summing to 50 s.", "r²SCAN single point, 10 runs (18 atoms): from 12 s (245 k-points) to 73 s (5×5×5 k-mesh, spin-polarised, light settings) on 16 vCPUs (AMD EPYC), summing to 5.0 min.", "r²SCAN relaxation, 4 runs (18 atoms): from 14 s (5×5×5 k-mesh, 4 steps) to 38 s (5×5×5 k-mesh, spin-polarised, 5 steps) on 16 vCPUs (AMD EPYC), summing to 1.8 min.", "r²SCAN single point with band energies (18 atoms, 245 k-points, bands at 70 k-points, spin-polarised): 46 s on 16 vCPUs (AMD EPYC).", "Together these used 2.1 vCPU-hours."]}}